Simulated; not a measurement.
{"formula": "AcCrTeO6", "space_group": "P312", "property": "band gap", "method": {"name": "HSE06, without phonons or spin–orbit coupling, but for the values that name the coupling", "program": "dft", "known_error": "In our tests on 44 magnetic insulators of 3d metals, HSE06 missed the measured gap, mostly an edge of absorption, by 0.7 eV on average, and was usually too wide."}, "notes": ["Whether the gap is direct is judged in the zone of the magnetic cell, which is twice as large as the crystal's primitive cell and folds its bands.", "Excitations within a partly filled d shell can absorb light far below this gap.", "That is with the moments along c, and is only an estimate, since a magnet's band edges may be other states in the two methods.", "The remaining notes are on the crystal's structure and ground state.", "r²SCAN+U can choose the wrong magnetic order, or give one to a crystal that really has none."], "structure": {"cell": {"a": 5.202, "c": 5.389}, "sites": [["Cr", "1a", 0, 0, 0], ["Ac", "1d", "1/3", "2/3", 0.5], ["Te", "1e", "2/3", "1/3", 0], ["O", "6l", 0.3423, 0.0478, 0.798]], "relaxed_in": "r²SCAN+U (U = 1 eV on Cr)", "starting_structure": "a calculated one from the Alexandria database"}, "values": {"band_gap_eV": 4.1, "gap_type": "indirect", "least_direct_gap_eV": 4.17, "band_gap_with_spin_orbit_eV": 4.1, "sizes_of_the_largest_moments_within_atomic_spheres_μB": {"Cr": 2.46}}, "ground_state": {"method": "r²SCAN+U", "program": "dft", "energy_above_hull_meV_per_atom": 0, "band_gap_eV": 2.84, "band_gap_with_spin_orbit_eV": 2.84, "magnetic_order": "antiferromagnetic"}, "notes_on_the_results": {"notes": ["Spin–orbit coupling doesn't change the gap in r²SCAN+U on this structure, and so is taken not to change HSE06's."]}, "run_times": {"this_property": ["HSE06 single point (18 atoms, 32 k-points, spin-polarised): 87 s on 16 vCPUs (Intel Xeon)."]}}